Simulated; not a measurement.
{"formula": "NaAgSrBr4", "space_group": "Imma", "property": "orbital make-up of the electronic states", "method": {"name": "r²SCAN+rVV10, with Löwdin's projections of the states", "program": "our DFT code", "known_error": "In our tests on 61 crystals, our DFT code and VASP agreed within 0.05 eV on a centre and 1 point on a share nine times in ten, but another choice of orbitals often changes a share by 10 to 60% of itself, and typically moves a centre by 0.1 eV, or by 0.3 for an early metal's d and 0.7 for a metal's p."}, "notes": ["Our DFT code projects the states on free atoms' orbitals, made orthogonal by Löwdin's method, and our own script averages over energy, so counts and shares are approximate.", "A shell's centre is the mean energy of the middle 80% of its filled states, over all its element's atoms, and its marks are the means around their 10% and 90% points. Its count includes its share of the bonds, so a formally empty shell has one too.", "Energies are from the valence-band top, and states are counted down to −12 eV, or −17 for Br 4p. A shell may have gaps between its marks, so its centre is a mean and needn't be a level. Weight in a distant band can pull a mark far out, and the centre too.", "The shares of the highest filled and the lowest empty state are means over any states that are degenerate with them. Those within 0.3 eV can differ, since a flatter band nearby can outweigh that state.", "The empty d shell of Sr is projected on for the shares, and not for the counts.", "The d shell of Sr is wide enough to take in part of the neighbours' states, so its weight in the filled states can be too high.", "These states are calculated without spin–orbit coupling, which would split Br 4p.", "The remaining notes are on the crystal's structure and ground state.", "r²SCAN+rVV10 puts Cu's and Ag's filled d levels too high, so such a compound's gap is typically 1 to 2 eV too narrow, and can close."], "caution": "Some of these results are doubtful; see the notes after them.", "values": {"filled_shells": {"Ag 4d": {"electrons_per_atom": 9.9, "centre_eV": -1.63, "lower_mark_eV": -2.8, "upper_mark_eV": -0.3}, "Br 4p": {"electrons_per_atom": 5.7, "centre_eV": -1.72, "lower_mark_eV": -2.9, "upper_mark_eV": -0.5}}, "shares_within_0.3_eV_of_the_valence_band_top_percent": {"Br 4p": 55, "Ag 4d": 42, "Sr 4d": 1, "the rest": 3}, "shares_within_0.3_eV_of_the_conduction_band_bottom_percent": {"Sr 4d": 6, "Br 4p": 4, "the rest": 89}, "shares_of_the_highest_filled_state_percent": {"Br 4p": 60, "Ag 4d": 38, "the rest": 2}, "shares_of_the_lowest_empty_state_percent": {"Sr 4d": 6, "Br 4p": 1, "the rest": 92}}, "structure": {"cell": {"a": 8.319, "b": 8.963, "c": 11.805}, "sites": [["Na", "4c", 0.25, 0.25, 0.25], ["Ag", "4e", 0, 0.25, 0.6552], ["Sr", "4a", 0, 0, 0], ["Br", "8h", 0, 0.0206, 0.2547], ["Br", "8i", 0.2467, 0.25, -0.0009]], "relaxed_in": "r²SCAN+rVV10", "starting_structure": "a calculated one from the Alexandria database"}, "ground_state": {"method": "r²SCAN+rVV10", "program": "our DFT code", "energy_above_hull_meV_per_atom": 58, "magnetic_order": "none"}, "notes_on_the_results": {"notes": ["The rest of the states lies in shells that aren't named, such as most elements' outer s, or in no orbital, as between the atoms. At the conduction-band bottom it is so large that the named shells are a poor description. Most metals' empty p shells aren't projected on, so their neighbours' counts and shares take in part of that weight."]}, "run_times": {"this_property": ["Our DFT code, r²SCAN+rVV10 single point with density of states, 2 runs (14 atoms, 4×4×4 k-mesh, 8×8×8 k-mesh for the density of states): 35 to 52 s each on 16 vCPUs (Intel Xeon).", "Of these, the runs added for the analysis of the shells (methods run: r²SCAN+rVV10) used 9.3 vCPU-minutes.", "Of these, the runs added for the analysis of the band edges (methods run: r²SCAN+rVV10) used 14 vCPU-minutes.", "A calculation may also rest on runs that weren't added for it."]}}